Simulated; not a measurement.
{"property": "how strain changes a point defect's energies", "host": "fcc Al", "formula": "Al", "defect": "In on a site of Al", "symbol": "In_Al", "method": "Plane-wave PAW DFT, in a supercell of 108 sites with 8×8×8 k-points, Methfessel–Paxton smearing of 0.2 eV and the defect's own symmetry, at 0 K and without vibrations, dispersion or spin–orbit coupling. It started on that site and was rattled and relaxed, and no other site was searched. PBEsol relaxed the atoms to 0.005 eV/Å without strain, and to 0.01 at each strain of the series. r²SCAN and RPBE each moved the atoms again, without strain. Each method has its own lattice and elastic constants, and its cutoff's middle is 390 eV in PBEsol, 450 eV in r²SCAN and 390 eV in RPBE. Each relaxed cell was searched for lower electronic states of that symmetry. A strained one starts from the unstrained structure and magnetic order, so another form may come lower under strain. Dipoles come from the stress less the perfect supercell's, averaged over the defect's own symmetry.", "known_error": "On about 4×4×4 k-points the main method (PBEsol, or RPBE in Fe, Co and Ni) missed 63 measured volumes of solutes and vacancies in elemental metals by just over 25% of their mean size on average, with every clear sign right, which narrowly fails a mark that was set beforehand. It was worst in iron and for both vacancies that were checked, whose contractions came out about twice the measured ones. No compound was checked. The series' departures from straight lines depend on the k-mesh, and are unsure.", "definitions": "Strain and stress are positive in tension. The conventional cell's a lies along x and its b in the plane of x and y, and tensors are listed as xx, yy, zz, yz, xz and xy. The elastic dipole is minus the formation energy's slope in the strain, with the atoms' chemical potentials fixed. The relaxation volume is that energy's slope in the pressure, where 1 Å³ is 6.24 meV/GPa. It's the crystal's change of volume at a fixed number of sites. An atom's listed neighbours are only its nearest, and may leave out bonds that are over about a tenth longer. Under biaxial strain the crystal is a film on the named plane with a free face, and under uniaxial stress a bar along the named direction with free sides, both by linear elasticity.", "notes": [], "host_crystal": {"space_group": "Fm-3m", "a_b_c_Å": {"PBEsol": [4.015, 4.015, 4.015], "r²SCAN": [3.994, 3.994, 3.994], "RPBE": [4.065, 4.065, 4.065]}, "volume_per_atom_Å3": {"PBEsol": 16.18, "r²SCAN": 15.93, "RPBE": 16.8}, "bulk_modulus_GPa": {"PBEsol": 82, "r²SCAN": 92, "RPBE": 76}, "elastic_constants_in_PBEsol_GPa": {"C11": 118, "C12": 64, "C44": 36}}, "structure_in_PBEsol": {"point_group_within_0.04_Å": "m-3m", "in_words": "One In has 12 Al at 2.91 Å, and lies on a site of Al, which in the perfect crystal has 12 neighbours at a mean 2.84 Å.", "nearest_atoms_Å": ["In 0.00 0.00 0.00", "Al 2.06 2.06 0.00", "Al 2.06 0.00 2.06", "Al 2.06 0.00 -2.06", "Al -2.06 2.06 0.00", "Al -2.06 -2.06 0.00", "Al 0.00 -2.06 -2.06", "Al -2.06 0.00 2.06", "Al 0.00 2.06 2.06", "Al 0.00 -2.06 2.06", "Al 2.06 -2.06 0.00", "Al -2.06 0.00 -2.06", "Al 0.00 2.06 -2.06"]}, "Bader_charges_and_volumes_in_PBEsol": "In -0.71 e and 22.8 Å³", "elastic_dipole_eV": {"PBEsol": [4.8, 4.8, 4.8, 0.0, 0.0, 0.0], "r²SCAN": [5.5, 5.5, 5.5, 0.0, 0.0, 0.0], "RPBE": [5.2, 5.2, 5.2, 0.0, 0.0, 0.0]}, "relaxation_volume_Å3": {"PBEsol": 9.4, "r²SCAN": 9.7, "RPBE": 11.1}, "slopes_of_the_formation_energy": {"meV_per_%_of_biaxial_strain": {"(1 1 1)": {"PBEsol": -54, "r²SCAN": -66, "RPBE": -57}}, "meV_per_%_of_strain_under_uniaxial_stress": {"[1 0 0]": {"PBEsol": -14, "r²SCAN": -19, "RPBE": -15}}}, "agreement_of_the_methods": "Each of the defect's volumes and slopes has 3 methods. Of the 3 that aren't close to zero, they agree on every sign, and their range is a median 19% of the largest size.", "series_in_PBEsol": {"hydrostatic_pressure": {"volume_change_%": [-1.5, 0.0, 1.5], "pressure_GPa": [1.28, 0.0, -1.19], "defect": {"change_in_formation_energy_meV": [74, 0, -71], "mean_distance_from_In_to_its_12_nearest_Al_Å": [2.896, 2.911, 2.926]}}, "biaxial_strain_on_(1 1 1)": {"strain_%": [-2.0, -1.0, 0.0, 1.0, 2.0], "stress_GPa": [-3.16, -1.48, 0.0, 1.28, 2.36], "volume_change_per_unit_strain": 1.12, "defect": {"change_in_formation_energy_meV": [112, 55, 0, -53, -105], "mean_distance_from_In_to_its_12_nearest_Al_Å": [2.889, 2.9, 2.911, 2.923, 2.935]}}, "uniaxial_stress_along_[1 0 0]": {"strain_%": [-1.0, 0.0, 1.0], "stress_GPa": [-0.74, 0.0, 0.73], "volume_change_per_unit_strain": 0.3, "defect": {"change_in_formation_energy_meV": [16, 0, -13], "mean_distance_from_In_to_its_12_nearest_Al_Å": [2.908, 2.911, 2.914]}}}, "run_times": ["PBEsol relaxation, in the DFT code (108 atoms): 22 s on 16 vCPUs (Intel Xeon 6975P-C).", "PBEsol relaxation and search for lower states of the perfect supercell, in the DFT code (108 atoms): 41 s on 16 vCPUs (AMD EPYC).", "PBEsol relaxation and search for lower states, in the DFT code (108 atoms): 84 s on 16 vCPUs (AMD EPYC).", "PBEsol relaxations and searches for lower states under strain of the perfect supercell, in the DFT code, 3 runs (108 atoms): 75 to 304 s each on 16 vCPUs (AMD EPYC).", "PBEsol relaxations and searches for lower states under strain, in the DFT code, 3 runs (108 atoms): 211 to 2,762 s each on 16 vCPUs (AMD EPYC, Intel Xeon).", "r²SCAN relaxation and search for lower states of the perfect supercell, in the DFT code (108 atoms): 57 s on 16 vCPUs (AMD EPYC).", "r²SCAN relaxation and search for lower states, in the DFT code (108 atoms): 279 s on 16 vCPUs (AMD EPYC 9755).", "RPBE relaxation and search for lower states of the perfect supercell, in the DFT code (108 atoms): 39 s on 16 vCPUs (AMD EPYC).", "RPBE relaxation and search for lower states, in the DFT code (108 atoms): 205 s on 16 vCPUs (AMD EPYC 9755)."]}